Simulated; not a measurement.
{"formula": "Ag2Rh2TiS6", "space_group": "C2/m", "property": "elastic stiffness", "method": {"name": "r²SCAN, from the stresses under strains of about 1% with the atoms relaxed, at 0 K", "program": "dft", "known_error": "In our tests of r²SCAN on semiconductors and insulators without moments, the bulk modulus was typically 6% from the measured one (167 crystals), and the shear modulus 4%, mostly too high (57)."}, "notes": ["The constants are the independent ones, in Voigt's notation, with x along a and y in the plane of a and b.", "The remaining notes are on the crystal's structure and ground state.", "r²SCAN puts Cu's and Ag's filled d levels too high, so such a compound's gap is typically 0.6 to 1.1 eV too narrow, and can close."], "values": {"bulk_modulus_GPa": null, "shear_modulus_GPa": null, "young_modulus_GPa": null, "poisson_ratio": null, "elastically_stable": false, "elastic_constants_GPa": {"C11": 114, "C12": 53.3, "C13": 42.3, "C22": 122, "C23": 58.7, "C33": 94.4, "C44": -15.9, "C55": 7.4, "C66": 28.6, "C15": -7.6, "C25": -9.1, "C35": -18.1, "C46": 7.7}, "density_g_per_cm3": 5.33}, "structure": {"cell": {"a": 6.033, "b": 10.196, "c": 7.535, "beta": 117.27}, "sites": [["Ag", "4g", 0, 0.3223, 0], ["Rh", "4h", 0, 0.3323, 0.5], ["Ti", "2c", 0, 0, 0.5], ["S", "4i", 0.4509, 0, 0.7073], ["S", "8j", 0.0588, 0.1723, 0.2987]], "relaxed_in": "r²SCAN", "starting_structure": "a calculated one from the Alexandria database"}, "ground_state": {"method": "r²SCAN", "program": "dft", "energy_above_hull_meV_per_atom": 64, "magnetic_order": "none"}, "notes_on_the_results": {"notes": ["The crystal is mechanically unstable, and has no moduli: a strain in the proportions ε₄ = 1, ε₆ = −0.2 lowers its energy."]}, "run_times": {"this_property": ["r²SCAN relaxation in a fixed cell for the elastic constants, 9 runs (11 atoms, 240 k-points): from 7 s (2 steps) to 38 s (7 steps) on 16 vCPUs (AMD EPYC), summing to 3.5 min.", "r²SCAN single point for the elastic constants (11 atoms, 240 k-points): 42 s on 4 vCPUs (Intel Xeon).", "Together these used 59 vCPU-minutes."]}}